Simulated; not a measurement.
{"film": "hydrogenated amorphous silicon nitride (SiN:H) with 20% H", "guest": "Ti", "charge": "+1", "method": "Plane-wave PAW DFT in our DFT code, at Γ, in fixed periodic cells with one added atom of the guest. Many starts were proposed by a learned potential, and r²SCAN found every structure here, with a cutoff of 330 eV, coarse grids and a held total spin. Energies are single points at those structures, with a free spin and the program's search for lower electronic states, in r²SCAN, r²SCAN+rVV10 and PBEsol at 570 eV, and in HSE06 and DD-PBE0 at 510 eV. (The cutoffs are smooth, and the program's warnings quote their upper ends, 10% higher.) Another method may prefer another site, spin or path than r²SCAN's. DD-PBE0 is PBE0 with 1/ε∞ of exact exchange, here 0.28. A full shell with a wide gap was tested for a magnetic state only in r²SCAN. There is no spin–orbit coupling, and no thermal or zero-point term. A cell's highest filled and lowest empty Kohn–Sham levels are given where they lie at the guest, shifted for its images, which can put them outside the gap.", "cells": "The film is modelled by 5 periodic cells, with no surface, which were chosen from 12 for a low energy and a wide gap. Each was built from chosen groups, with no dangling bond, by Wooten, Winer and Weaire's bond switching on our own rough springs, at a chosen 2.5 g/cm³, so its chemistry is assumed, and a deposited film has more defects. The learned potential PET-MAD-S 1.6 then relaxed each, with or without a brief anneal, and kept whichever of 40 or more local disturbances lowered it, and r²SCAN+rVV10 relaxed it to zero stress. This record uses 4 of them. Once relaxed, the fourth has one twofold N.", "check_against_measurements": "This has only loose comparisons. r²SCAN's barrier of Cu⁺ is 31% over a tracer's 1.1 eV in a CVD nitride with 16% H (Gupta et al., Appl. Phys. Lett., 1992, where the charge is our assumption). Na⁺'s is nine times a fit to flat-band shifts, whose prefactor is too low for a hop in the bulk. In the method's main check, which it missed, singly charged ions' barriers in SiO₂ and As₂Se₃ were about a quarter too low.", "known_errors": "Cells' barriers scatter by a median 21% of their mean. A missed chain leaves a barrier too high, and a missed site too low. Searched twice as hard from another seed, 11 barriers under 2.8 eV moved by a mean of 7% (37% at worst). Higher ones are usually too high: 11 moved by a mean of 12% (39% at worst), mostly downwards. The RPA, at r²SCAN's structures, differed from 113 full shells' barriers by a mean of 4%, and VASP's r²SCAN from 14 barriers by 1%. In cells four times as large, 9 barriers at charge +1 moved by a mean of 1.4%, and 3 other saddles weren't found again. Real films have rarer and deeper traps, and other defects, than a few small cells do.", "film_alone": {"atoms_in_a_cell": {"Si": 44, "N": 62, "H": 26}, "density_g_per_cm3": 2.55, "r²SCAN_permittivity_at_Γ_as_a_median_of_three_cells": {"static": 6.71, "optical": 3.53}, "gap_at_Γ_eV": {"r²SCAN": 4.3, "r²SCAN+rVV10": 4.19, "PBEsol": 3.71, "HSE06": 5.17, "DD-PBE0": 6.19}, "flaws_summed_over_these_cells": {"N with 4 bonds": 1, "N with 2 bonds": 1}}, "definitions": "A cell's barrier is the highest top on the lowest chain of hops found that takes the guest from its lowest site to a site at least 10 Å away, and counts from the lowest site. The search, in r²SCAN, pulled the guest from the low sites in many directions, ran elastic bands between some of them, converged the saddles that mattered, and relaxed to both sides of each. The other methods were run only at the first site and r²SCAN's one or two highest tops, so they can miss their own highest. It's that atom's own barrier, with no field and no other defect. The charge is the whole cell's, and the barrier has no correction for its images. The film's strain energy is that of its atoms as they stand, with the guest taken away, over the untouched film. Its lasting change compares the last site with the first, each emptied and relaxed. Two of the film's atoms count as bonded up to 0.33 Å over their covalent radii's sum, unless both are Si, Ge, B or P and they share two or more N, O or C neighbours. A bond is listed as broken or made only if their distance also changes by over 0.5 Å, and a metal's contacts with metals, Si or Ge aren't listed.", "this_charge's_mean_energy_over_the_stablest_at_mid-gap_eV": {"r²SCAN": 0.01, "HSE06": 0.0}, "mean_barrier_eV": {"r²SCAN": 3.49, "r²SCAN+rVV10": 3.46, "PBEsol": 3.45, "HSE06": 3.57, "DD-PBE0": 3.6}, "methods_spread_percent_of_r²SCAN's": 4, "methods_agree_on_the_cells'_order": false, "rates": {"about": "log₁₀ of the rate a second of such a move, from each method's mean barrier, with an assumed prefactor of 10¹³ a second, no field, and the film and the charge unchanged. An error of 0.2 eV is 1.5 powers of ten at 400 °C.", "100 °C": {"r²SCAN": -34.1, "r²SCAN+rVV10": -33.7, "PBEsol": -33.6, "HSE06": -35.2, "DD-PBE0": -35.6, "r²SCAN's_slowest_and_fastest_cells": [-40.3, -24.6]}, "400 °C": {"r²SCAN": -13.1, "r²SCAN+rVV10": -12.9, "PBEsol": -12.8, "HSE06": -13.7, "DD-PBE0": -14.0, "r²SCAN's_slowest_and_fastest_cells": [-16.6, -7.9]}}, "by_cell": {"cell 1": {"search": "8 paths that a learned potential proposed, 548 pulls (51 of them drawing together atoms of the film that had lost a bond) and 16 bands met 199 sites and 40 converged saddles, in 17,627 force calls, of which the last 7,455 gained little or nothing.", "barrier_eV": {"r²SCAN": 3.57, "r²SCAN+rVV10": 3.49, "PBEsol": 3.95, "HSE06": 3.7, "DD-PBE0": 3.72, "r²SCAN in VASP 6.6.1": 3.6}, "r²SCAN": {"lowest_site": {"film's_bonds_changed": {"broken": {"Si–N": 1, "N–H": 1}, "made": {"Si–H": 1}}, "neighbours_Å": "N 2.00, N 2.07, N 2.21, N 2.22, N 2.26, N 2.52", "guest's_Bader_charge_e": 1.82, "cell's_moment_μB": 1.0, "guest's_Hirshfeld_moment_μB": 0.85, "highest_filled_level": {"over_the_film's_valence_edge_eV": 1.38, "share_on_the_guest": 0.76}, "lowest_empty_level": {"over_the_film's_valence_edge_eV": 2.39, "share_on_the_guest": 0.7}, "film's_strain_energy_eV": 5.94, "atoms_within_3.6_Å_of_the_guest_xyz": "N 1.43 -0.77 1.17; N -1.46 -0.24 1.44; N -2.01 0.04 -0.92; N -0.10 2.02 0.91; N 1.10 1.53 -1.24; H 1.89 1.52 -0.56; N 1.65 -1.11 -1.54; Si -1.63 1.45 1.69; Si 2.52 -1.36 0.04; Si -2.70 -0.88 0.46; H -1.09 -2.57 -0.88; N -0.89 -2.19 -1.78; Si 0.21 2.91 -0.56; Si 1.78 0.41 -2.42; Si -2.43 1.73 -0.93; Si -1.99 -0.98 -2.30; Si 1.33 2.26 1.95; Si 1.55 -0.43 2.85; Si 0.69 -2.37 -2.33; N 0.85 1.10 3.13; N -1.32 2.96 -1.29"}, "highest_top": {"distance_from_the_lowest_site_Å": 9.5, "film's_bonds_changed_since_then": {"broken": {"Si–N": 1, "Si–H": 1}, "made": {"Si–N": 1, "N–H": 1}}, "neighbours_Å": "N 2.36, N 2.39, H 2.44, N 2.51, N 2.65", "guest's_Bader_charge_e": 1.54, "cell's_moment_μB": 1.0, "guest's_Hirshfeld_moment_μB": 1.79, "lowest_empty_level": {"over_the_film's_valence_edge_eV": 1.95, "share_on_the_guest": 0.81}, "film's_strain_energy_eV": 4.61, "atoms_within_3.6_Å_of_the_guest_xyz": "N -1.35 -1.06 -1.62; N -0.02 2.32 0.57; H 2.16 0.86 -0.72; N -1.92 0.80 1.41; H 1.60 -0.35 1.97; N 0.18 1.34 -2.28; H -1.40 0.55 2.26; N 2.01 -1.15 1.48; H -2.24 -1.24 -1.15; Si -1.43 0.52 -2.49; Si 0.52 2.69 -1.05; Si -1.73 2.51 1.11; N 2.30 1.73 1.74; N -2.26 1.88 -1.82; Si 3.19 1.34 0.26; Si 0.89 2.64 2.12"}, "hops": [{"top_eV": 2.06, "neighbours_at_the_top_Å": "H 1.86, N 1.91, N 2.02, N 2.26, H 2.44", "next_site_eV": 0.16, "neighbours_there_Å": "N 1.98, H 1.98, N 2.07, N 2.29, N 2.35, N 2.41, N 2.46", "guest_moves_Å": 0.3, "film's_largest_move_Å": 2.7, "lesser_sites_passed": 4}, {"top_eV": 1.76, "neighbours_at_the_top_Å": "H 1.75, N 1.94, N 2.08, N 2.13, N 2.27, N 2.56", "next_site_eV": 1.03, "neighbours_there_Å": "H 1.69, N 1.91, N 1.97, N 2.14, N 2.25, N 2.51", "guest_moves_Å": 1.2, "film's_largest_move_Å": 1.3, "lesser_sites_passed": 1}, {"top_eV": 2.35, "neighbours_at_the_top_Å": "H 1.75, N 1.99, N 2.00, N 2.09, N 2.13, N 2.33", "next_site_eV": 0.93, "neighbours_there_Å": "N 2.02, N 2.02, N 2.15, N 2.17, N 2.30", "guest_moves_Å": 0.4, "film's_largest_move_Å": 1.5}, {"top_eV": 2.99, "neighbours_at_the_top_Å": "N 1.93, N 1.94, N 2.05, N 2.89", "next_site_eV": 2.54, "neighbours_there_Å": "N 1.93, N 2.07, N 2.13, N 2.52, N 2.56", "guest_moves_Å": 3.2, "film's_largest_move_Å": 1.4, "lesser_sites_passed": 3}, {"top_eV": 2.91, "neighbours_at_the_top_Å": "N 2.08, N 2.26, N 2.55, N 2.73, N 2.75, Si 2.79", "next_site_eV": 2.18, "neighbours_there_Å": "N 2.19, N 2.35, N 2.41, N 2.50, N 2.67", "guest_moves_Å": 1.5, "film's_largest_move_Å": 1.5, "lesser_sites_passed": 2}, {"top_eV": 3.57, "neighbours_at_the_top_Å": "N 2.36, N 2.39, H 2.44, N 2.51, N 2.65", "next_site_eV": 3.12, "neighbours_there_Å": "H 1.98, N 2.20, N 2.41, N 2.50, N 2.59", "guest_moves_Å": 6.2, "film's_largest_move_Å": 1.6, "lesser_sites_passed": 3}], "film's_bonds_changed_at_the_end": {"broken": {"Si–N": 1, "Si–H": 1}, "made": {"Si–N": 1, "N–H": 1}}, "lasting_change_in_the_film_eV": -1.56}}, "cell 2": {"search": "8 paths that a learned potential proposed, 724 pulls (159 of them drawing together atoms of the film that had lost a bond) and 21 bands met 400 sites and 72 converged saddles, in 30,874 force calls, of which the last 4,058 gained little or nothing.", "barrier_eV": {"r²SCAN": 2.79, "r²SCAN+rVV10": 2.79, "PBEsol": 2.61, "HSE06": 2.81, "DD-PBE0": 2.86}, "r²SCAN": {"lowest_site": {"film's_bonds_changed": {"broken": {"N–H": 1}}, "neighbours_Å": "H 1.78, N 1.92, N 2.27, N 2.42, N 2.43, N 2.44", "guest's_Bader_charge_e": 1.81, "cell's_moment_μB": 1.0, "guest's_Hirshfeld_moment_μB": 0.9, "highest_filled_level": {"over_the_film's_valence_edge_eV": 0.85, "share_on_the_guest": 0.8}, "lowest_empty_level": {"over_the_film's_valence_edge_eV": 2.25, "share_on_the_guest": 0.74}, "film's_strain_energy_eV": 6.16, "atoms_within_3.6_Å_of_the_guest_xyz": "H 1.17 -0.02 -1.34; N -1.04 -1.62 -0.08; N 1.30 1.68 0.82; N -1.77 0.68 -1.50; N 1.25 -1.69 1.21; N -0.96 0.39 2.20; H 1.96 1.46 0.06; H -1.80 -0.13 1.91; H -2.49 0.35 -0.85; Si -0.36 -2.49 1.26; H 0.74 0.96 -2.63; H 2.76 -0.86 -1.15; Si -1.74 2.40 -1.16; N -0.13 2.99 -1.10; Si 0.47 3.18 0.46; Si -1.61 2.06 2.03; N -2.43 2.23 0.51; Si -1.87 -2.45 -1.35; Si 2.17 -2.61 -0.01; H 1.23 -3.05 -1.05"}, "highest_top": {"distance_from_the_lowest_site_Å": 5.2, "film's_bonds_changed_since_then": {"broken": {"Si–N": 1}, "made": {"N–H": 1}}, "neighbours_Å": "H 1.92, N 2.27, N 2.35, N 2.55, N 2.77", "guest's_Bader_charge_e": 1.37, "cell's_moment_μB": 1.0, "guest's_Hirshfeld_moment_μB": 1.4, "lowest_empty_level": {"over_the_film's_valence_edge_eV": 3.02, "share_on_the_guest": 0.74}, "film's_strain_energy_eV": 2.18, "atoms_within_3.6_Å_of_the_guest_xyz": "H 1.28 1.43 -0.05; N -0.13 -1.69 1.51; N -2.03 -1.18 -0.07; Si 1.91 0.87 -1.39; N 2.26 -0.80 -0.87; N -2.34 1.46 0.23; H 1.90 -1.30 -1.69; H 0.71 -2.21 1.77; Si -2.74 -0.02 1.05; Si -1.25 -2.63 0.51; N 0.95 0.78 -2.77; N -2.03 0.27 -2.42; N -1.89 0.18 2.55; Si -2.39 1.67 -1.50; Si -0.82 -1.07 3.03; Si -2.68 -1.13 -1.75; N -1.06 2.73 -1.78; N -0.62 -3.38 -0.91"}, "hops": [{"top_eV": 0.92, "neighbours_at_the_top_Å": "H 1.74, N 1.92, H 2.12, N 2.31, N 2.33, N 2.52", "next_site_eV": 0.15, "neighbours_there_Å": "H 1.77, N 1.92, N 2.28, N 2.40, N 2.45, N 2.50", "guest_moves_Å": 0.0, "film's_largest_move_Å": 2.4}, {"top_eV": 2.55, "neighbours_at_the_top_Å": "H 1.64, H 1.79, N 1.86, N 2.02, N 2.22, N 2.28", "next_site_eV": 0.14, "neighbours_there_Å": "H 1.82, N 1.98, N 2.04, N 2.13, N 2.49", "guest_moves_Å": 2.3, "film's_largest_move_Å": 1.9, "lesser_sites_passed": 3}, {"top_eV": 2.2, "top_is": "the highest point of a pull or a band, as no saddle converged", "neighbours_at_the_top_Å": "N 2.28, N 2.39, H 2.46, N 2.50, N 2.53", "next_site_eV": 1.45, "neighbours_there_Å": "N 2.06, N 2.32, N 2.39, N 2.44, N 2.56, Si 2.63, N 2.77", "guest_moves_Å": 2.1, "film's_largest_move_Å": 1.8, "lesser_sites_passed": 2}, {"top_eV": 2.79, "neighbours_at_the_top_Å": "H 1.92, N 2.27, N 2.35, N 2.55, N 2.77", "next_site_eV": 2.08, "neighbours_there_Å": "H 1.83, N 2.37, N 2.38, N 2.64, N 2.67", "guest_moves_Å": 2.2, "film's_largest_move_Å": 1.1, "lesser_sites_passed": 1}, {"top_eV": 2.46, "neighbours_at_the_top_Å": "H 1.88, N 2.41, N 2.48, N 2.50", "next_site_eV": 1.86, "neighbours_there_Å": "N 1.89, Si 2.45, N 2.46, N 2.48, N 2.64, N 2.78", "guest_moves_Å": 4.3, "film's_largest_move_Å": 1.1, "lesser_sites_passed": 6}, {"top_eV": 2.64, "neighbours_at_the_top_Å": "H 1.89, H 2.06, N 2.21, N 2.24, H 2.40", "next_site_eV": 2.28, "neighbours_there_Å": "N 1.88, H 1.91, H 2.11, H 2.17, N 2.65", "guest_moves_Å": 4.6, "film's_largest_move_Å": 1.7, "lesser_sites_passed": 4}], "film's_bonds_changed_at_the_end": {"broken": {"Si–N": 1}, "made": {"N–H": 1}}, "lasting_change_in_the_film_eV": 0.11}}, "cell 3": {"search": "8 paths that a learned potential proposed, 664 pulls (121 of them drawing together atoms of the film that had lost a bond) and 11 bands met 382 sites and 72 converged saddles, in 32,304 force calls, of which the last 7,331 gained little or nothing.", "barrier_eV": {"r²SCAN": 3.66, "r²SCAN+rVV10": 3.64, "PBEsol": 3.34, "HSE06": 3.76, "DD-PBE0": 3.84}, "r²SCAN": {"lowest_site": {"film's_bonds_changed": {"broken": {"Si–N": 4, "Si–H": 1, "N–H": 1}, "made": {"Si–N": 3, "Si–H": 2}}, "neighbours_Å": "N 2.10, N 2.21, N 2.24, N 2.28, N 2.28", "guest's_Bader_charge_e": 1.88, "cell's_moment_μB": 1.0, "guest's_Hirshfeld_moment_μB": 0.93, "highest_filled_level": {"over_the_film's_valence_edge_eV": 0.22, "share_on_the_guest": 0.79}, "lowest_empty_level": {"over_the_film's_valence_edge_eV": 1.65, "share_on_the_guest": 0.77}, "film's_strain_energy_eV": 5.28, "atoms_within_3.6_Å_of_the_guest_xyz": "N -2.08 -0.26 -0.11; N 1.85 0.58 1.07; N -0.37 0.26 2.19; N 0.12 -2.17 0.70; N 1.81 -0.09 -1.39; H -1.26 1.70 -1.41; Si -0.41 -1.45 2.18; H 0.59 1.95 -2.01; H 1.95 -0.95 -1.91; Si 1.35 0.07 2.58; Si 2.96 0.05 -0.07; Si 1.68 1.19 -2.58; Si -3.10 0.79 0.85; H -1.54 0.00 -2.95; Si -2.85 -1.65 -0.85; N -2.22 2.05 1.64; N 1.13 -1.60 2.91; N -1.69 -2.90 -1.07; N -1.21 -0.92 -3.19; Si -1.25 1.53 2.99"}, "highest_top": {"distance_from_the_lowest_site_Å": 8.6, "film's_bonds_changed_since_then": {"broken": {"Si–N": 1, "Si–H": 2, "N–H": 1}, "made": {"Si–N": 2, "Si–H": 1, "N–H": 1}}, "neighbours_Å": "H 1.70, H 1.91, N 2.11, N 2.14, N 2.88", "guest's_Bader_charge_e": 1.73, "cell's_moment_μB": 1.0, "guest's_Hirshfeld_moment_μB": 0.97, "lowest_empty_level": {"over_the_film's_valence_edge_eV": 1.02, "share_on_the_guest": 0.7}, "film's_strain_energy_eV": 5.18, "atoms_within_3.6_Å_of_the_guest_xyz": "H 1.25 -1.05 -0.48; H 0.03 -1.55 1.12; N -1.64 -0.25 -1.29; N 0.08 1.73 -1.26; H -0.85 1.99 1.40; H 0.07 2.56 -0.64; Si -1.62 1.38 -1.75; H 1.82 -1.01 1.81; N -2.45 0.13 1.50; Si -2.86 -0.66 0.02; H -0.35 0.72 2.94; Si -0.90 -2.73 1.10; Si -2.34 1.86 1.14; H 2.38 1.99 1.05; N 2.25 -0.31 2.41; N -2.38 -2.30 0.28; N -2.56 2.06 -0.56; H 2.20 -0.31 -2.50; Si 1.45 1.95 -2.34; N 2.57 0.62 -2.30"}, "hops": [{"top_eV": 1.89, "top_is": "the highest point of a pull or a band, as no saddle converged", "neighbours_at_the_top_Å": "H 2.00, N 2.06, N 2.31, N 2.38, N 2.47, N 2.73", "next_site_eV": 0.14, "neighbours_there_Å": "H 1.91, N 1.91, N 2.11, N 2.29, N 2.30, N 2.89", "guest_moves_Å": 4.4, "film's_largest_move_Å": 1.8, "lesser_sites_passed": 7}, {"top_eV": 1.97, "neighbours_at_the_top_Å": "N 1.81, H 1.82, N 1.94, N 2.68, N 2.75", "next_site_eV": 0.48, "neighbours_there_Å": "N 1.90, H 1.95, N 2.08, H 2.19, N 2.29, N 2.60", "guest_moves_Å": 2.5, "film's_largest_move_Å": 0.6}, {"top_eV": 1.56, "neighbours_at_the_top_Å": "H 1.77, H 1.80, N 1.85, N 2.02, N 2.72", "next_site_eV": 0.48, "neighbours_there_Å": "H 1.77, H 1.87, N 2.05, N 2.17, N 2.32, N 2.33, N 2.74", "guest_moves_Å": 2.4, "film's_largest_move_Å": 2.8, "lesser_sites_passed": 3}, {"top_eV": 3.17, "neighbours_at_the_top_Å": "H 1.71, H 1.88, N 2.10, N 2.20, N 2.63", "next_site_eV": 1.71, "neighbours_there_Å": "H 1.71, H 2.02, N 2.19, N 2.27, N 2.38, N 2.42, N 2.52", "guest_moves_Å": 2.5, "film's_largest_move_Å": 1.8}, {"top_eV": 2.37, "neighbours_at_the_top_Å": "H 1.69, H 1.89, N 2.14, N 2.25, N 2.58, N 2.78", "next_site_eV": 0.6, "neighbours_there_Å": "H 1.82, N 1.89, H 1.92, N 2.14, N 2.33, N 2.48", "guest_moves_Å": 2.7, "film's_largest_move_Å": 2.2, "lesser_sites_passed": 1}, {"top_eV": 3.66, "neighbours_at_the_top_Å": "H 1.70, H 1.91, N 2.11, N 2.14, N 2.88", "next_site_eV": 2.9, "neighbours_there_Å": "H 1.68, H 1.99, N 2.20, N 2.32, N 2.44, N 2.77", "guest_moves_Å": 6.5, "film's_largest_move_Å": 4.9, "lesser_sites_passed": 6}], "film's_bonds_changed_at_the_end": {"broken": {"Si–N": 1, "Si–H": 2}, "made": {"Si–N": 2, "Si–H": 1}}, "lasting_change_in_the_film_eV": -0.53}}, "cell 4": {"search": "10 paths that a learned potential proposed, 693 pulls (127 of them drawing together atoms of the film that had lost a bond) and 22 bands met 301 sites and 76 converged saddles, in 29,031 force calls, of which the last 8,076 gained little or nothing.", "barrier_eV": {"r²SCAN": 3.95, "r²SCAN+rVV10": 3.92, "PBEsol": 3.88, "HSE06": 4.01, "DD-PBE0": 3.98}, "r²SCAN": {"lowest_site": {"film's_bonds_changed": {"broken": {"Si–N": 2, "Si–H": 1}, "made": {"Si–H": 1, "Si–N": 1}}, "neighbours_Å": "H 1.83, N 2.00, N 2.24, N 2.33, N 2.35, Si 2.83", "guest's_Bader_charge_e": 1.68, "cell's_moment_μB": 1.0, "guest's_Hirshfeld_moment_μB": 0.93, "highest_filled_level": {"over_the_film's_valence_edge_eV": 0.84, "share_on_the_guest": 0.72}, "lowest_empty_level": {"over_the_film's_valence_edge_eV": 1.98, "share_on_the_guest": 0.67}, "film's_strain_energy_eV": 3.48, "atoms_within_3.6_Å_of_the_guest_xyz": "H 0.65 -0.84 -1.49; N 1.40 1.41 0.19; N 0.40 0.36 2.18; N -1.70 -1.36 0.85; N 0.66 -2.04 0.97; H -2.47 -1.29 0.19; Si -0.38 1.69 -2.24; Si 1.88 1.27 1.79; Si 0.73 -1.28 2.53; H 1.57 -2.42 0.73; Si -0.83 -2.86 0.63; Si 2.07 -1.17 -1.97; Si 1.39 2.95 -0.37; N -0.04 3.15 -1.28; Si -0.86 1.08 3.23; N 3.27 -0.19 -1.31; N -1.00 -3.25 -1.07"}, "highest_top": {"distance_from_the_lowest_site_Å": 0.3, "film's_bonds_changed_since_then": {"broken": {"Si–H": 1, "Si–N": 1}, "made": {"Si–N": 1, "Si–H": 2}}, "neighbours_Å": "H 1.92, N 2.01, N 2.20, N 2.26, N 2.33", "guest's_Bader_charge_e": 1.47, "cell's_moment_μB": 1.0, "guest's_Hirshfeld_moment_μB": 1.57, "highest_filled_level": {"over_the_film's_valence_edge_eV": 1.34, "share_on_the_guest": 0.73}, "lowest_empty_level": {"over_the_film's_valence_edge_eV": 2.69, "share_on_the_guest": 0.63}, "film's_strain_energy_eV": 5.45, "atoms_within_3.6_Å_of_the_guest_xyz": "H 0.37 -0.42 -1.84; N 1.09 1.69 0.06; N 0.49 -1.92 0.95; N 0.24 0.56 2.17; N -1.86 -1.17 0.77; Si 0.56 -1.09 2.48; Si 1.67 1.48 1.64; H 1.40 -2.32 0.73; H -2.60 -1.07 0.08; Si -1.03 -2.67 0.55; Si 1.83 -0.85 -2.15; Si 0.11 3.03 0.17; H -1.09 2.79 0.98; N 3.08 0.06 -1.45; N -1.22 -3.02 -1.18; Si -1.04 1.28 3.18"}, "hops": [{"top_eV": 2.77, "neighbours_at_the_top_Å": "H 1.88, H 1.97, N 1.99, N 2.18, N 2.27, N 2.28", "next_site_eV": 0.19, "neighbours_there_Å": "H 1.88, H 1.97, N 1.97, N 2.18, N 2.25, N 2.28", "guest_moves_Å": 0.1, "film's_largest_move_Å": 2.7, "lesser_sites_passed": 2}, {"top_eV": 3.19, "top_is": "the highest point of a pull or a band, as no saddle converged", "neighbours_at_the_top_Å": "H 1.74, H 1.92, N 2.01, N 2.22, N 2.27, N 2.28", "next_site_eV": 1.47, "neighbours_there_Å": "H 1.74, H 1.95, N 2.00, N 2.24, N 2.27, N 2.30", "guest_moves_Å": 0.1, "film's_largest_move_Å": 3.1}, {"top_eV": 3.95, "neighbours_at_the_top_Å": "H 1.92, N 2.01, N 2.20, N 2.26, N 2.33", "next_site_eV": 1.79, "neighbours_there_Å": "H 1.77, N 2.20, N 2.24, N 2.27, N 2.29, Si 2.63", "guest_moves_Å": 0.2, "film's_largest_move_Å": 3.2, "lesser_sites_passed": 3}, {"top_eV": 3.83, "neighbours_at_the_top_Å": "H 1.86, N 2.21, N 2.26, N 2.30, N 2.30", "next_site_eV": 2.11, "neighbours_there_Å": "H 1.73, H 1.91, N 2.11, N 2.21, N 2.22, N 2.26", "guest_moves_Å": 0.1, "film's_largest_move_Å": 2.8}, {"top_eV": 3.83, "neighbours_at_the_top_Å": "H 1.73, H 1.78, N 2.02, N 2.63, N 2.84", "next_site_eV": 1.4, "neighbours_there_Å": "H 1.74, N 1.94, N 1.96, N 2.23, N 2.52", "guest_moves_Å": 8.1, "film's_largest_move_Å": 3.0, "lesser_sites_passed": 10}, {"top_eV": 3.64, "neighbours_at_the_top_Å": "N 1.90, N 2.01, N 2.05, N 2.31, N 2.55", "next_site_eV": 3.23, "neighbours_there_Å": "N 1.95, N 2.05, N 2.09, N 2.17, N 2.46", "guest_moves_Å": 3.3, "film's_largest_move_Å": 2.7, "lesser_sites_passed": 3}], "film's_bonds_changed_at_the_end": {"broken": {"Si–H": 1, "Si–N": 3, "N–H": 1}, "made": {"Si–N": 2, "Si–H": 2}}, "lasting_change_in_the_film_eV": 4.06}}}, "doubts": ["Some of these results are doubtful; see the notes after them."], "notes_on_the_results": {"doubts": ["At the highest top in cell 1, in r²SCAN, r²SCAN+rVV10, PBEsol, HSE06 and DD-PBE0, much of the spin lies in the film, away from the guest.", "At the highest top in cell 2, in HSE06 and DD-PBE0, an electron lies in the film, away from the guest.", "At the highest top in cell 2, in PBEsol, much of the spin lies in the film, away from the guest.", "At the highest top in cell 2, the state in PBEsol has a moment of about 3 μB, but the structure was found with 1.", "At the highest top in cell 2, the program questions the state or energy in PBEsol (changed_orbitals).", "In the single step over the highest top in cell 2, one of the film's atoms moves 1.3 Å, and the guest only 0.1 Å. That may be what frees the guest, or a lower chain may avoid it.", "In cell 3 the guest leaves the film damaged, so a lower way probably exists, which may be a collective one.", "At the highest top in cell 4, in HSE06 and DD-PBE0, much of the spin lies in the film, away from the guest.", "In cell 4 the guest leaves the film damaged, so a lower way probably exists, which may be a collective one.", "In the single step over the highest top in cell 4, one of the film's atoms moves 3.2 Å, and the guest only 0.2 Å. That may be what frees the guest, or a lower chain may avoid it."]}, "run_times": ["further relaxations at one charge, in r²SCAN at the searches' cutoff, in our DFT code, 4 runs (133 atoms): 135 to 163 s each on one H100.", "a stretch of the search for hops, in r²SCAN at the searches' cutoff, in our DFT code, 11 runs (133 atoms): 758 to 4,249 s each on one H100.", "searches for saddles and their ends with a learned potential, and not DFT, 8 runs (133 atoms): 281 to 666 s each on one shared H100.", "saddles from proposed paths, in r²SCAN at the searches' cutoff, in our DFT code, 4 runs (133 atoms): 298 to 516 s each on one H100.", "bands that could complete a lower chain, in r²SCAN at the searches' cutoff, in our DFT code, 2 runs (133 atoms): 152 to 180 s each on one H100.", "single points in r²SCAN, with the search for lower states, in our DFT code, 16 runs (132 to 133 atoms): 76 to 780 s each on 8 vCPUs (AMD EPYC 9755, Intel Xeon 6975P-C).", "single points in r²SCAN, then r²SCAN+rVV10, then PBEsol, with the search for lower states, in our DFT code, 10 runs (133 atoms): 142 to 298 s each on 8 vCPUs (AMD EPYC 9755).", "single points in HSE06, then DD-PBE0, with the search for lower states, in our DFT code, 10 runs (133 atoms): 27 to 57 s each on one H100.", "relaxations of the film with the guest taken out, in r²SCAN at the searches' cutoff, in our DFT code, 4 runs (132 atoms): 222 to 483 s each on 4 vCPUs (AMD EPYC, AMD EPYC 9755)."]}